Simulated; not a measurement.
{"formula": "Ti2FeIr2CuGa2", "space_group": "P-4m2", "property": "relaxed structure and formation energy", "method": {"name": "r²SCAN", "program": "dft", "known_error": "On magnetic metals in our tests, it missed measured formation enthalpies by 0.08 eV per atom and volumes by 2% on average. Its competing phases and elements may have used any of our builds. Put on one zero, their energies agreed within 0.13 meV per atom in nine of ten, but about one magnetic run in fifty ended in another state."}, "notes": ["A learned potential took the relaxation's first steps, and DFT finished it. No distortion of lower symmetry was looked for, except any that an order of spins or orbitals brings, so the crystal may be unstable against one.", "The values with spin–orbit coupling rest on a further run, with no atom moved and the spins started along c. All the others leave it out.", "The hull is built from a list of measured and predicted phases of these elements, in the same method. Most of those were relaxed by a learned potential and then loosely by DFT, which in a few left the potential's cell as it was.", "In our tests the cohesive energies of 22 transition metals missed by 0.4 eV per atom on average, and a compound carries its elements' errors in proportion.", "The states at the Fermi level are averaged over about 0.1 eV.", "A label such as Ir1 counts that element's sites, in the structure's order.", "Our list of phases has no other structure of this formula, so none was compared.", "r²SCAN puts the magnetic metals Cr, Fe and Co too low in energy beside many of their compounds, so one that has been made can seem unstable, most of all where that element is among its competing phases. In our tests, the formation energies of CoSb, Co₂P, Zr₂Co, HfCo₂, FeGe, FeSi and Cr₃Si lay about 0.1 to 0.2 eV per atom above measured ones, but those of Pt's alloys with Cr or Fe (CrPt₃, FePt, FePt₃ and Fe₃Pt) lay about as far below.", "r²SCAN can give a metal moments that are too large, or that the real one lacks, and can choose the wrong order."], "values": {"formation_energy_eV_per_atom": -0.599, "energy_above_hull_meV_per_atom": 50, "cohesive_energy_eV_per_atom": 5.33, "band_gap_eV": 0.0, "states_at_fermi_level_per_eV_per_atom": 0.51, "unenhanced_sommerfeld_coefficient_mJ_per_K2_per_mol_of_atoms": 1.2, "density_g_per_cm3": 11.12, "volume_Å3_per_atom": 13.8, "magnetic_order": "antiferromagnetic", "kind_of_order_is_decided_in_this_method": true, "net_moment_μB_per_formula_unit": 0.0, "formation_energy_with_spin_orbit_eV_per_atom": -0.591, "band_gap_with_spin_orbit_eV": 0.0, "states_at_fermi_level_with_spin_orbit_per_eV_per_atom": 0.52, "dimensions_of_bonding": 3, "is_polar": false, "nearest_neighbours_Å": {"Ti–Fe": 2.6, "Ti–Ir": 2.6, "Fe–Ga": 2.61, "Ir–Ga": 2.61, "Cu–Ga": 2.62}, "neighbours": {"Ti": "2 Fe at 2.60 Å, 4 Ir (2 at 2.60 and 2 at 2.64 Å), 2 Cu at 2.64 Å and 6 Ga (1 at 3.00, 4 at 3.01 and 1 at 3.08 Å)", "Fe": "4 Ti at 2.60 Å, 4 Ga at 2.61 Å and 6 Ir (4 at 3.01 and 2 at 3.04 Å)", "Ir1": "4 Ti at 2.60 Å, 4 Ga at 2.61 Å, 4 Fe at 3.01 Å and 2 Cu at 3.04 Å", "Ir2": "4 Ga at 2.62 Å, 4 Ti at 2.64 Å, 4 Cu at 3.01 Å and 2 Fe at 3.04 Å", "Cu": "4 Ga at 2.62 Å, 4 Ti at 2.64 Å and 6 Ir (4 at 3.01 and 2 at 3.04 Å)", "Ga": "2 Fe at 2.61 Å, 4 Ir (2 at 2.61 and 2 at 2.62 Å), 2 Cu at 2.62 Å and 6 Ti (1 at 3.00, 4 at 3.01 and 1 at 3.08 Å)"}, "lowest_mixture_of_other_formulas": [{"formula": "TiIrGa", "space_group": "P-62m", "share_of_atoms": 0.75, "formation_energy_eV_per_atom": -0.865, "structure_is_from": "Alexandria"}, {"formula": "Cu", "share_of_atoms": 0.125}, {"formula": "Fe", "share_of_atoms": 0.125}], "energy_above_that_mixture_meV_per_atom": 50}, "structure": {"cell": {"a": 4.26, "c": 6.081}, "sites": [["Ti", "2g", 0, 0.5, 0.2441], ["Fe", "1a", 0, 0, 0], ["Ir", "1b", 0.5, 0.5, 0], ["Ir", "1d", 0, 0, 0.5], ["Cu", "1c", 0.5, 0.5, 0.5], ["Ga", "2g", 0, 0.5, 0.751]], "relaxed_in": "r²SCAN", "before_relaxation": {"source": "a calculated one from the Open Quantum Materials Database", "space_group": "P-4m2", "cell": {"a": 4.279, "c": 6.063}, "sites": [["Ti", "2g", 0, 0.5, 0.2428], ["Fe", "1a", 0, 0, 0], ["Ir", "1b", 0.5, 0.5, 0], ["Ir", "1d", 0, 0, 0.5], ["Cu", "1c", 0.5, 0.5, 0.5], ["Ga", "2g", 0, 0.5, 0.7507]]}}, "notes_on_the_results": {"notes": ["The formation energy is relative to ω-Ti (lower in r²SCAN than its usual form), ferromagnetic bcc Fe, fcc Ir, fcc Cu and α-Ga."]}, "run_times": {"relaxation_and_ground_state": ["The learned potential PET-OMat, first guess at the structure, which DFT may not use (8 atoms): 9 s on 4 vCPUs (Intel Xeon).", "r²SCAN single point, 11 runs: from 8 s (8 atoms, 294 k-points, light settings) to 59 s (16 atoms, 144 k-points, spin-polarised, light settings) on 4 vCPUs, summing to 5.4 min.", "r²SCAN single point, 6 runs (spin-polarised): from 18 s (16 atoms, 144 k-points, light settings) to 42 s (16 atoms, 400 k-points) on 16 vCPUs (AMD EPYC), summing to 2.8 min.", "r²SCAN relaxation, 7 runs (spin-polarised): from 10 s (8 atoms, 360 k-points, 5 steps) to 44 s (16 atoms, 144 k-points, 7 steps) on 16 vCPUs (AMD EPYC), summing to 3.6 min.", "r²SCAN single point (8 atoms, 256 k-points, spin-polarised, light settings): 64 s on 4 vCPUs (Intel Xeon).", "r²SCAN single point with band energies (16 atoms, 400 k-points, bands at 113 k-points, spin-polarised): 47 s on 16 vCPUs (AMD EPYC).", "r²SCAN single point with density of states (16 atoms, 5×5×5 k-mesh, 10×10×10 k-mesh for the density of states, spin-polarised): 25 s on 16 vCPUs (AMD EPYC).", "r²SCAN+SOC single point with density of states (16 atoms, 5×5×5 k-mesh, 10×10×10 k-mesh for the density of states): 67 s on 16 vCPUs (AMD EPYC).", "Together these used 2.8 vCPU-hours."]}}